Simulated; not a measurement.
{"formula": "C26H48N2O4", "space_group": "P-1", "property": "effective masses", "method": {"name": "r²SCAN+rVV10 without spin–orbit coupling or phonons, as the bare bands' conductivity masses, averaged over each edge's carriers at 300 K", "program": "The DFT code and BoltzTraP2 26.3.1"}, "notes": ["A carrier's mass is the harmonic mean over directions.", "The distance to the next band is the least at one k-point, among the states within 0.1 eV of the edge.", "A density-of-states mass gives the effective density of states at 300 K, and can lie under the conductivity mass where a band isn't parabolic.", "Values are capped at 50 mₑ. A heavier mass is only rough, and the interpolation's noise can make it far too light.", "Coordinates of k are in the reciprocal axes of the conventional cell.", "The remaining notes are on the crystal's structure and ground state.", "In a crystal of molecules, the gap in r²SCAN+rVV10 was typically 35 to 45% narrower than by G₀W₀ in our tests."], "values": {"electron_mass_mₑ": 8.3, "electron_masses_by_direction_mₑ": {"along a": 2.8, "at 3° from the normal to the ac plane": "over 50", "normal to the ab plane": "over 50"}, "electron_density_of_states_mass_mₑ": 7.8, "effective_density_of_conduction_states_at_300_K_per_cm3": 5.5e+20, "conduction_bottom_at": "zone-boundary point k = (0, 0.5, −0.5)", "distance_to_the_next_conduction_band_eV": 1.0, "hole_mass_mₑ": 33, "hole_masses_by_direction_mₑ": {"at 15° from b": 12, "at 15° from the normal to the bc plane": "over 50", "normal to the ab plane": "over 50"}, "hole_density_of_states_mass_mₑ": 14, "effective_density_of_valence_states_at_300_K_per_cm3": 1.3e+21, "valence_top_at": "zone-boundary point k = (0.5, 0, −0.5)", "distance_to_the_next_valence_band_eV": 0.02}, "structure": {"cell": {"a": 5.388, "b": 6.745, "c": 17.845, "alpha": 92.46, "beta": 90.58, "gamma": 104.77}, "sites": [["C", "2i", 0.0339, 0.1729, 0.364], ["C", "2i", 0.0501, 0.3996, 0.3798], ["C", "2i", 0.1092, 0.0288, 0.125], ["C", "2i", 0.186, 0.9353, 0.6893], ["C", "2i", 0.2021, 0.1623, 0.7043], ["C", "2i", 0.2757, 0.5056, 0.4315], ["C", "2i", 0.3014, 0.7341, 0.4458], ["C", "2i", 0.3301, 0.3829, 0.1827], ["C", "2i", 0.3216, 0.5911, 0.9763], ["C", "2i", 0.3319, 0.1593, 0.1705], ["C", "2i", 0.4225, 0.2713, 0.7575], ["C", "2i", 0.4341, 0.4976, 0.7719], ["C", "2i", 0.4567, 0.2978, 0.9859], ["H", "2i", 0.0321, 0.2473, 0.9149], ["H", "2i", 0.0145, 0.0943, 0.4171], ["H", "2i", 0.0206, 0.1795, 0.7277], ["H", "2i", 0.0652, 0.4779, 0.3268], ["H", "2i", 0.1295, 0.5843, 0.5953], ["H", "2i", 0.1283, 0.7613, 0.4711], ["H", "2i", 0.1557, 0.3934, 0.2118], ["H", "2i", 0.1672, 0.8582, 0.7426], ["H", "2i", 0.2165, 0.1574, 0.3408], ["H", "2i", 0.179, 0.6654, 0.9561], ["H", "2i", 0.2217, 0.2391, 0.6509], ["H", "2i", 0.2566, 0.4292, 0.4848], ["H", "2i", 0.2597, 0.5118, 0.8007], ["H", "2i", 0.3198, 0.4525, 0.1289], ["H", "2i", 0.3301, 0.8148, 0.3935], ["H", "2i", 0.3337, 0.0868, 0.2242], ["H", "2i", 0.3675, 0.9187, 0.6656], ["H", "2i", 0.3949, 0.7432, 0.2659], ["H", "2i", 0.4053, 0.1948, 0.8109], ["H", "2i", 0.4529, 0.4826, 0.4071], ["H", "2i", 0.4178, 0.134, 0.9731], ["H", "2i", 0.4299, 0.5695, 0.7181], ["H", "2i", 0.4636, 0.8047, 0.4837], ["H", "2i", 0.5089, 0.1438, 0.1437], ["O", "2i", 0.067, 0.9093, 0.9006], ["O", "2i", 0.1237, 0.8362, 0.1156], ["N", "2i", 0.28, 0.3892, 0.9625]], "relaxed_in": "r²SCAN+rVV10", "starting_structure": "a measured one from the Crystallography Open Database"}, "ground_state": {"method": "r²SCAN+rVV10", "program": "dft", "energy_above_hull_meV_per_atom": 82, "magnetic_order": "none"}, "notes_on_the_results": {"notes": ["Electrons, whose edge lies at the zone-boundary point k = (0, 0.5, −0.5): 2.76 mₑ along a, 720 at 3° from the normal to the ac plane and over 100000 normal to the ab plane, with a harmonic mean of 8.25. Their density-of-states mass, with all bands and valleys, is 7.84 mₑ. At the edge's own wavevector, the next band lies 1.30 eV higher. Among the states within 0.1 eV of the edge, that vertical distance falls to about 1.00 eV.", "Holes, whose edge lies at the zone-boundary point k = (0.5, 0, −0.5): 12.4 mₑ at 15° from b, 99 at 15° from the normal to the bc plane and 35000 normal to the ab plane, with a harmonic mean of 33.0. Their density-of-states mass, with all bands and valleys, is 14.2 mₑ. At the edge's own wavevector, the next band lies 0.07 eV lower. Among the states within 0.1 eV of the edge, that vertical distance falls to about 0.02 eV.", "The remaining notes are on the crystal's structure and ground state.", "Its volume ends 9% smaller than in the measured structure from which it began. The calculation leaves out thermal and zero-point expansion."], "on_the_method": {"known_error": "We have no test on crystals of molecules or on bands as narrow as its electrons' and holes', whose masses depend strongly on the functional, and whose real carriers often hop as small polarons."}}, "run_times": {"this_property": ["r²SCAN+rVV10 single point with band energies, 5 runs (80 atoms, 18 k-points): from 13 s (bands at 1 k-point) to 1.8 min (bands at 320 k-points) on 16 vCPUs (Intel Xeon), summing to 5.3 min.", "BoltzTraP2, band interpolation and Boltzmann transport (80 atoms, 4 bands, 201 irreducible k-points): 3 s on 4 vCPUs (AMD EPYC).", "Together these used 85 vCPU-minutes."]}}